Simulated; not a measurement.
{"formula": "CsCuIBr6", "space_group": "P1", "property": "magnetic ordering temperature, exchange couplings and magnons", "method": {"name": "r²SCAN+rVV10 fit to collinear orders' energies, with a classical Monte Carlo", "program": "The DFT code and UppASD 6.0.2", "known_error": "Our tests had too few crystals with such spins to give its error."}, "notes": ["The couplings are from the energies of collinear orders, with the relaxed crystal held. 14 runs were made, in cells of up to 18 atoms. The k-meshes have 32 to 45 points.", "The Curie–Weiss temperature is much rougher than an ordering temperature, and can have the wrong sign where couplings compete.", "With the same couplings, quantum spins S would have mean-field and Curie–Weiss temperatures (S + 1)/S times as large as these classical ones.", "The values leave out spin–orbit coupling.", "The remaining notes are on the crystal's structure and ground state.", "Without a U, the gap in r²SCAN+rVV10 of a compound with moments on an open d shell can be several times too narrow.", "r²SCAN+rVV10 can choose the wrong magnetic order, or give one to a crystal that really has none."], "caution": "Some of these results are doubtful; see the notes after them.", "values": {"neel_temperature_K": null}, "structure": {"cell": {"a": 6.02, "b": 6.665, "c": 8.553, "alpha": 93.71, "beta": 84.17, "gamma": 69.19}, "sites": [["Cs", "1a", 0, 0, 0], ["Cu", "1a", 0.5094, 0.6808, 0.2894], ["I", "1a", 0.3465, 0.3999, 0.6205], ["Br", "1a", 0.1525, 0.7868, 0.496], ["Br", "1a", 0.4563, 1.0275, 0.2306], ["Br", "1a", 0.5051, 0.5192, 0.035], ["Br", "1a", 0.5448, 0.0243, 0.7273], ["Br", "1a", 0.7677, 0.3794, 0.3985], ["Br", "1a", 0.9453, 0.4892, 0.8107]], "relaxed_in": "r²SCAN+rVV10", "starting_structure": "a calculated one from the Alexandria database"}, "ground_state": {"method": "r²SCAN+rVV10", "program": "dft", "energy_above_hull_meV_per_atom": 62, "magnetic_order": "antiferromagnetic"}, "notes_on_the_results": {"notes": ["The fit is too poor for any of the figures below to be given as a value. Such a misfit comes from couplings of more than two spins, from orbitals that are filled differently in different orders, or from longer couplings than could be fitted.", "They are fitted to E = −Σ J e·e over pairs of unit vectors, so a positive J favours parallel spins. There are 4 couplings, out to 8.6 Å, which take in those of longer bonds. Of the couplings, 3 are too small to tell from none, and taken as none. The fit misses the energies by 0.19 meV per spin, where those energies span 1.2 meV per spin. The spins are Cu 1.0 μB, by the orders' net moments.", "The chief couplings in meV, each with the first atom's number of such neighbours and how their spins lie: Cu–Cu −0.45 (2 at 6.66 Å, opposed).", "All of one atom's couplings add up to: Cu +0.91 meV. In such a sum each counts as positive where it favours this order. In the model, parallel spins lie 0.91 meV per spin above this order, with the structure held.", "In the model this order is stable against every small turn, so no spiral, canting or other order lies lower.", "In a classical Monte Carlo (UppASD) it orders at 0.12 K, against 3.5 K in mean field. Its couplings of over a twentieth of the strongest join the spins only into chains. The Monte Carlo's figure then rests on what little holds the order together, and on the shape of the sample that was simulated, so it isn't given as a value. Whether and where the real crystal orders would also depend on quantum fluctuations and on the anisotropy, which is left out. The Curie–Weiss temperature is −3.5 K for these classical spins.", "Magnons, by UppASD's linear spin-wave theory without anisotropy: their band is 1.8 meV wide, and long waves travel at 1.8 km/s in the fastest direction. The long waves' speed in the slowest direction couldn't be settled."]}, "run_times": {"this_property": ["r²SCAN+rVV10 single point, 14 runs (18 atoms, spin-polarised): from 27 s (32 k-points) to 51 s (36 k-points) on 16 vCPUs (Intel Xeon), summing to 8.3 min.", "UppASD, classical Heisenberg Monte Carlo temperature scan with the model's ground state and spin waves (2 spins and 2 couplings per cell, supercells of some thousands of spins): 33 s on 16 vCPUs (AMD EPYC).", "Together these used 2.4 vCPU-hours."]}}